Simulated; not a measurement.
{"series": "recombinative desorption, as the cover of the other sites changes (reaction: I* + H* → HI(g); crystal: Ge; face: (001)-2×1; at the two atoms of one dimer (Ge–I and Sn–H))", "what_changes": "the cover of the other sites", "about": "These values are gathered from the members' own records, and the series may have further members that aren't given here. A pair of members is compared in the methods that have both. The methods disagree on it if two put it in opposite orders, each by more than any stated margin, and it's otherwise too close to tell if one is within that margin. Signs are counted likewise. A percentage is null where the mean size is within the margin. Agreement between methods doesn't show that they're right.", "quantities": [{"quantity": "the barrier from the lowest earlier minimum on the surface to the saddle, in eV", "methods_and_checks": [{"for": ["Cl", "H"], "about": "Plane-wave PAW DFT on slabs in the DFT code, with no zero-point terms. A learned potential proposed the structures, r²SCAN+rVV10 converged them, and any other method is a single point on those. This sort of step missed our check against measurements. Against 6 measured barriers to the desorption of H₂ from Si, Ge and diamond, and of HCl and HBr from Ge, with zero-point terms added and the lowest of our mechanisms for each, r²SCAN+rVV10 was off by 0.33 eV on average (15% of their mean size), and too high in 4. On the same structures the error was 0.34 eV (15%) in HSE06-D3(BJ), 0.43 eV (19%) in rev-vdW-DF2, 0.49 eV (21%) in RPBE. Of 8 differences over 0.3 eV between those cases, r²SCAN+rVV10 had the right sign in 8, and was off by 0.63 eV (39%) on average. Most of the references rest on desorption peaks with an assumed prefactor, and are uncertain by about 15%. The largest misses, on diamond, are each for one mechanism. RPBE has no dispersion term, so can put a state that dispersion binds, as it does a large adsorbed molecule, far too high. The methods' agreement is therefore also counted without it. A value “on a cluster” is a hybrid's on the slab, corrected to the named method on a cluster that is cut from it, and so isn't independent of that hybrid's."}, {"for": ["none"], "about": "Plane-wave PAW DFT on slabs in the DFT code, with no zero-point terms. A learned potential proposed the structures, r²SCAN+rVV10 converged them, and any other method is a single point on those. This sort of step missed our check against measurements. Against 6 measured barriers to the desorption of H₂ from Si, Ge and diamond, and of HCl and HBr from Ge, with zero-point terms added and the lowest of our mechanisms for each, r²SCAN+rVV10 was off by 0.33 eV on average (15% of their mean size), and too high in 4. On the same structures the error was 0.34 eV (15%) in HSE06-D3(BJ), 0.43 eV (19%) in rev-vdW-DF2, 0.49 eV (21%) in RPBE. Of 8 differences over 0.3 eV between those cases, r²SCAN+rVV10 had the right sign in 8, and was off by 0.63 eV (39%) on average. Most of the references rest on desorption peaks with an assumed prefactor, and are uncertain by about 15%. The largest misses, on diamond, are each for one mechanism. RPBE has no dispersion term, so can put a state that dispersion binds, as it does a large adsorbed molecule, far too high. The methods' agreement is therefore also counted without it."}], "members": [{"member": "Cl", "r²SCAN+rVV10": 1.17, "HSE06-D3(BJ)": 1.21, "rev-vdW-DF2": 0.85, "RPBE": 0.87, "ωB97M-V on a cluster": 1.5}, {"member": "H", "r²SCAN+rVV10": 1.6, "HSE06-D3(BJ)": 1.6, "rev-vdW-DF2": 1.26, "RPBE": 1.26, "ωB97M-V on a cluster": 1.69}, {"member": "none", "r²SCAN+rVV10": 1.41, "HSE06-D3(BJ)": 1.41, "rev-vdW-DF2": 1.15, "RPBE": 1.15}], "agreement": {"margin": 0.03, "all methods but RPBE and ωB97M-V on a cluster": {"on_each_member's_sign": {"agree": 3, "disagree": 0}, "on_each_pair's_order": {"agree": 3, "disagree": 0}}, "all methods": {"on_each_member's_sign": {"agree": 3, "disagree": 0}, "on_each_pair's_order": {"agree": 3, "disagree": 0}}, "HSE06-D3(BJ) against r²SCAN+rVV10": {"on_each_member's_sign": {"agree": 3, "disagree": 0}, "on_each_pair's_order": {"agree": 3, "disagree": 0}, "mean_difference": 0.0133, "mean_absolute_difference_as_percent_of_the_mean_size": 1.0, "mean_absolute_difference_in_changes_between_members_as_percent_of_their_mean_size": 9.3}, "rev-vdW-DF2 against r²SCAN+rVV10": {"on_each_member's_sign": {"agree": 3, "disagree": 0}, "on_each_pair's_order": {"agree": 3, "disagree": 0}, "mean_difference": -0.307, "mean_absolute_difference_as_percent_of_the_mean_size": 22.0, "mean_absolute_difference_in_changes_between_members_as_percent_of_their_mean_size": 18.6}, "RPBE against r²SCAN+rVV10": {"on_each_member's_sign": {"agree": 3, "disagree": 0}, "on_each_pair's_order": {"agree": 3, "disagree": 0}, "mean_difference": -0.3, "mean_absolute_difference_as_percent_of_the_mean_size": 21.5, "mean_absolute_difference_in_changes_between_members_as_percent_of_their_mean_size": 18.6}, "ωB97M-V on a cluster against r²SCAN+rVV10": {"on_each_member's_sign": {"agree": 2, "disagree": 0}, "on_each_pair's_order": {"agree": 1, "disagree": 0}, "mean_difference": 0.21, "mean_absolute_difference_as_percent_of_the_mean_size": 15.2, "mean_absolute_difference_in_changes_between_members_as_percent_of_their_mean_size": 55.8}}}, {"quantity": "the largest rise on the whole way from the reactants to the products, any desorption included, in eV", "methods_and_checks": [{"for": ["Cl", "H"], "about": "Plane-wave PAW DFT on slabs in the DFT code, with no zero-point terms. A learned potential proposed the structures, r²SCAN+rVV10 converged them, and any other method is a single point on those. This sort of step missed our check against measurements. Against 6 measured barriers to the desorption of H₂ from Si, Ge and diamond, and of HCl and HBr from Ge, with zero-point terms added and the lowest of our mechanisms for each, r²SCAN+rVV10 was off by 0.33 eV on average (15% of their mean size), and too high in 4. On the same structures the error was 0.34 eV (15%) in HSE06-D3(BJ), 0.43 eV (19%) in rev-vdW-DF2, 0.49 eV (21%) in RPBE. Of 8 differences over 0.3 eV between those cases, r²SCAN+rVV10 had the right sign in 8, and was off by 0.63 eV (39%) on average. Most of the references rest on desorption peaks with an assumed prefactor, and are uncertain by about 15%. The largest misses, on diamond, are each for one mechanism. RPBE has no dispersion term, so can put a state that dispersion binds, as it does a large adsorbed molecule, far too high. The methods' agreement is therefore also counted without it. A value “on a cluster” is a hybrid's on the slab, corrected to the named method on a cluster that is cut from it, and so isn't independent of that hybrid's."}, {"for": ["none"], "about": "Plane-wave PAW DFT on slabs in the DFT code, with no zero-point terms. A learned potential proposed the structures, r²SCAN+rVV10 converged them, and any other method is a single point on those. This sort of step missed our check against measurements. Against 6 measured barriers to the desorption of H₂ from Si, Ge and diamond, and of HCl and HBr from Ge, with zero-point terms added and the lowest of our mechanisms for each, r²SCAN+rVV10 was off by 0.33 eV on average (15% of their mean size), and too high in 4. On the same structures the error was 0.34 eV (15%) in HSE06-D3(BJ), 0.43 eV (19%) in rev-vdW-DF2, 0.49 eV (21%) in RPBE. Of 8 differences over 0.3 eV between those cases, r²SCAN+rVV10 had the right sign in 8, and was off by 0.63 eV (39%) on average. Most of the references rest on desorption peaks with an assumed prefactor, and are uncertain by about 15%. The largest misses, on diamond, are each for one mechanism. RPBE has no dispersion term, so can put a state that dispersion binds, as it does a large adsorbed molecule, far too high. The methods' agreement is therefore also counted without it."}], "members": [{"member": "Cl", "r²SCAN+rVV10": 1.84, "HSE06-D3(BJ)": 1.91, "rev-vdW-DF2": 1.38, "RPBE": 0.88, "ωB97M-V on a cluster": 1.94}, {"member": "H", "r²SCAN+rVV10": 2.06, "HSE06-D3(BJ)": 2.14, "rev-vdW-DF2": 1.65, "RPBE": 1.28, "ωB97M-V on a cluster": 2.18}, {"member": "none", "r²SCAN+rVV10": 1.9, "HSE06-D3(BJ)": 1.98, "rev-vdW-DF2": 1.54, "RPBE": 1.15}], "agreement": {"margin": 0.03, "all methods but RPBE and ωB97M-V on a cluster": {"on_each_member's_sign": {"agree": 3, "disagree": 0}, "on_each_pair's_order": {"agree": 3, "disagree": 0}}, "all methods": {"on_each_member's_sign": {"agree": 3, "disagree": 0}, "on_each_pair's_order": {"agree": 3, "disagree": 0}}, "HSE06-D3(BJ) against r²SCAN+rVV10": {"on_each_member's_sign": {"agree": 3, "disagree": 0}, "on_each_pair's_order": {"agree": 3, "disagree": 0}, "mean_difference": 0.0767, "mean_absolute_difference_as_percent_of_the_mean_size": 4.0, "mean_absolute_difference_in_changes_between_members_as_percent_of_their_mean_size": 4.5}, "rev-vdW-DF2 against r²SCAN+rVV10": {"on_each_member's_sign": {"agree": 3, "disagree": 0}, "on_each_pair's_order": {"agree": 3, "disagree": 0}, "mean_difference": -0.41, "mean_absolute_difference_as_percent_of_the_mean_size": 21.2, "mean_absolute_difference_in_changes_between_members_as_percent_of_their_mean_size": 45.5}, "RPBE against r²SCAN+rVV10": {"on_each_member's_sign": {"agree": 3, "disagree": 0}, "on_each_pair's_order": {"agree": 3, "disagree": 0}, "mean_difference": -0.83, "mean_absolute_difference_as_percent_of_the_mean_size": 42.9, "mean_absolute_difference_in_changes_between_members_as_percent_of_their_mean_size": 95.5}, "ωB97M-V on a cluster against r²SCAN+rVV10": {"on_each_member's_sign": {"agree": 2, "disagree": 0}, "on_each_pair's_order": {"agree": 1, "disagree": 0}, "mean_difference": 0.11, "mean_absolute_difference_as_percent_of_the_mean_size": 5.6, "mean_absolute_difference_in_changes_between_members_as_percent_of_their_mean_size": 9.1}}}, {"quantity": "the reaction energy, in eV", "methods_and_checks": [{"for": ["Cl", "H"], "about": "Plane-wave PAW DFT on slabs in the DFT code, with no zero-point terms. A learned potential proposed the structures, r²SCAN+rVV10 converged them, and any other method is a single point on those. This sort of step missed our check against measurements. Against 6 measured barriers to the desorption of H₂ from Si, Ge and diamond, and of HCl and HBr from Ge, with zero-point terms added and the lowest of our mechanisms for each, r²SCAN+rVV10 was off by 0.33 eV on average (15% of their mean size), and too high in 4. On the same structures the error was 0.34 eV (15%) in HSE06-D3(BJ), 0.43 eV (19%) in rev-vdW-DF2, 0.49 eV (21%) in RPBE. Of 8 differences over 0.3 eV between those cases, r²SCAN+rVV10 had the right sign in 8, and was off by 0.63 eV (39%) on average. Most of the references rest on desorption peaks with an assumed prefactor, and are uncertain by about 15%. The largest misses, on diamond, are each for one mechanism. RPBE has no dispersion term, so can put a state that dispersion binds, as it does a large adsorbed molecule, far too high. The methods' agreement is therefore also counted without it. A value “on a cluster” is a hybrid's on the slab, corrected to the named method on a cluster that is cut from it, and so isn't independent of that hybrid's."}, {"for": ["none"], "about": "Plane-wave PAW DFT on slabs in the DFT code, with no zero-point terms. A learned potential proposed the structures, r²SCAN+rVV10 converged them, and any other method is a single point on those. This sort of step missed our check against measurements. Against 6 measured barriers to the desorption of H₂ from Si, Ge and diamond, and of HCl and HBr from Ge, with zero-point terms added and the lowest of our mechanisms for each, r²SCAN+rVV10 was off by 0.33 eV on average (15% of their mean size), and too high in 4. On the same structures the error was 0.34 eV (15%) in HSE06-D3(BJ), 0.43 eV (19%) in rev-vdW-DF2, 0.49 eV (21%) in RPBE. Of 8 differences over 0.3 eV between those cases, r²SCAN+rVV10 had the right sign in 8, and was off by 0.63 eV (39%) on average. Most of the references rest on desorption peaks with an assumed prefactor, and are uncertain by about 15%. The largest misses, on diamond, are each for one mechanism. RPBE has no dispersion term, so can put a state that dispersion binds, as it does a large adsorbed molecule, far too high. The methods' agreement is therefore also counted without it."}], "members": [{"member": "Cl", "r²SCAN+rVV10": 1.84, "HSE06-D3(BJ)": 1.91, "rev-vdW-DF2": 1.38, "RPBE": 0.88, "ωB97M-V on a cluster": 1.94}, {"member": "H", "r²SCAN+rVV10": 2.06, "HSE06-D3(BJ)": 2.14, "rev-vdW-DF2": 1.65, "RPBE": 1.28, "ωB97M-V on a cluster": 2.18}, {"member": "none", "r²SCAN+rVV10": 1.9, "HSE06-D3(BJ)": 1.98, "rev-vdW-DF2": 1.54, "RPBE": 1.14}], "agreement": {"margin": 0.03, "all methods but RPBE and ωB97M-V on a cluster": {"on_each_member's_sign": {"agree": 3, "disagree": 0}, "on_each_pair's_order": {"agree": 3, "disagree": 0}}, "all methods": {"on_each_member's_sign": {"agree": 3, "disagree": 0}, "on_each_pair's_order": {"agree": 3, "disagree": 0}}, "HSE06-D3(BJ) against r²SCAN+rVV10": {"on_each_member's_sign": {"agree": 3, "disagree": 0}, "on_each_pair's_order": {"agree": 3, "disagree": 0}, "mean_difference": 0.0767, "mean_absolute_difference_as_percent_of_the_mean_size": 4.0, "mean_absolute_difference_in_changes_between_members_as_percent_of_their_mean_size": 4.5}, "rev-vdW-DF2 against r²SCAN+rVV10": {"on_each_member's_sign": {"agree": 3, "disagree": 0}, "on_each_pair's_order": {"agree": 3, "disagree": 0}, "mean_difference": -0.41, "mean_absolute_difference_as_percent_of_the_mean_size": 21.2, "mean_absolute_difference_in_changes_between_members_as_percent_of_their_mean_size": 45.5}, "RPBE against r²SCAN+rVV10": {"on_each_member's_sign": {"agree": 3, "disagree": 0}, "on_each_pair's_order": {"agree": 3, "disagree": 0}, "mean_difference": -0.833, "mean_absolute_difference_as_percent_of_the_mean_size": 43.1, "mean_absolute_difference_in_changes_between_members_as_percent_of_their_mean_size": 90.9}, "ωB97M-V on a cluster against r²SCAN+rVV10": {"on_each_member's_sign": {"agree": 2, "disagree": 0}, "on_each_pair's_order": {"agree": 1, "disagree": 0}, "mean_difference": 0.11, "mean_absolute_difference_as_percent_of_the_mean_size": 5.6, "mean_absolute_difference_in_changes_between_members_as_percent_of_their_mean_size": 9.1}}}]}